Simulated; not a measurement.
{"formula": "Sr2CaP4", "space_group": "Fdd2", "property": "Seebeck coefficient against doping and temperature", "of": {"carriers": "holes"}, "method": {"name": "Boltzmann equation at a constant relaxation time, on HSE06's bands with spin–orbit coupling, as our own script fitted them to its levels and r²SCAN's", "program": "The DFT code and BoltzTraP2 26.3.1", "known_error": "In our only tests with gaps over 1 eV in r²SCAN, on three oxides and TiCoSb, whose gaps reach 2.2 eV, it fell short of all 14 measured coefficients, typically by a third. Our checks add no k-points between the lines that a note describes, so a value can occasionally be off by several times what they show, above all where many bands cross near an edge, as in a supercell."}, "notes": ["Each mass is that of one parabolic band with as many holes and the same conductivity or Seebeck coefficient.", "The values without an axis are for grains of all orientations side by side.", "While one sign of carrier conducts, the coefficient depends on how the relaxation time changes with energy, and not on its length. The second set of values has scattering in proportion to the density of states, which in doped crystals missed measurements by more, nearly always falling short, and sometimes had the wrong sign.", "The highest power factor is sought among the dopings of 10¹⁷ to 10²¹ per cm³ that give the coefficient the carriers' own sign, and leave the Fermi level within 0.5 eV of the gap.", "Doping only moves the Fermi level in the static crystal's bands, which is crude at 10²¹ per cm³. Phonon drag and polarons are left out, and whether the crystal can be so doped or so heated isn't calculated."], "caution": "The crystal's structure or ground state is in some doubt; see the notes after the results.", "structure": {"cell": {"a": 14.197, "b": 17.255, "c": 5.632}, "sites": [["Sr", "16b", 0.0023, 0.1688, 0], ["Ca", "8a", 0, 0, 0.4885], ["P", "16b", 0.0799, 0.4991, 0.4914], ["P", "16b", 0.0958, 0.1724, 0.5006]], "relaxed_in": "r²SCAN+rVV10", "starting_structure": "a calculated one, made by putting other elements into a structure from the Materials Project or the Crystallography Open Database and relaxing it with the learned potential PET-OMat"}, "values": {"net_doping_per_cm3": [1e+18, 1e+19, 1e+20, 1e+21], "seebeck_coefficient_microvolt_per_K": {"300 K": [664, 466, 270, 87], "600 K": [728, 529, 331, 136], "900 K": [756, 563, 364, 167]}, "seebeck_coefficient_with_scattering_by_density_of_states_microvolt_per_K": {"300 K": [622, 424, 234, 79], "600 K": [705, 506, 310, 119], "900 K": [723, 540, 342, 144]}, "seebeck_coefficient_by_axis_microvolt_per_K": {"a": {"300 K": [690, 491, 295, 107], "600 K": [755, 557, 358, 161], "900 K": [784, 586, 388, 188]}, "b": {"300 K": [648, 449, 254, 80], "600 K": [716, 518, 320, 128], "900 K": [741, 552, 353, 156]}, "c": {"300 K": [661, 463, 267, 78], "600 K": [717, 518, 320, 121], "900 K": [745, 551, 353, 155]}}, "conductivity_over_relaxation_time_1e18_per_ohm_m_s": {"300 K": [0.017, 0.17, 1.7, 15], "600 K": [0.015, 0.15, 1.4, 13], "900 K": [0.013, 0.13, 1.2, 11]}, "conductivity_over_relaxation_time_by_axis_1e18_per_ohm_m_s": {"a": {"300 K": [0.012, 0.12, 1.2, 13], "600 K": [0.013, 0.13, 1.3, 13], "900 K": [0.012, 0.12, 1.2, 12]}, "b": {"300 K": [0.015, 0.15, 1.5, 11], "600 K": [0.012, 0.12, 1.1, 9.8], "900 K": [0.0096, 0.095, 0.94, 8.3]}, "c": {"300 K": [0.024, 0.24, 2.4, 20], "600 K": [0.02, 0.2, 1.9, 17], "900 K": [0.016, 0.16, 1.6, 14]}}, "undoped_seebeck_coefficient_microvolt_per_K": {"900 K": -443}, "undoped_seebeck_coefficient_with_scattering_by_density_of_states_microvolt_per_K": {"900 K": -730}, "undoped_seebeck_coefficient_by_axis_microvolt_per_K": {"a": {"900 K": 246}, "b": {"900 K": -666}, "c": {"900 K": -456}}, "undoped_conductivity_over_relaxation_time_1e18_per_ohm_m_s": {"900 K": 0.0013}, "undoped_conductivity_over_relaxation_time_by_axis_1e18_per_ohm_m_s": {"a": {"900 K": 0.00058}, "b": {"900 K": 0.0017}, "c": {"900 K": 0.0018}}, "undoped_carriers_of_each_sign_per_cm3": {"900 K": 2.9e+16}, "fermi_level_below_the_valence_band_top_eV": {"300 K": [-0.13, -0.07, -0.01, 0.08], "600 K": [-0.32, -0.21, -0.08, 0.07], "900 K": [-0.53, -0.35, -0.17, 0.03]}, "conductivity_mass_in_electron_masses": {"300 K": [1.7, 1.7, 1.7, 1.9], "600 K": [1.9, 1.9, 1.9, 2.1], "900 K": [2.2, 2.2, 2.3, 2.5]}, "seebeck_mass_in_electron_masses": {"300 K": [3.7, 3.7, 3.7, 3.0], "600 K": [3.1, 3.1, 3.0, 2.7], "900 K": [2.6, 2.6, 2.6, 2.4]}, "highest_power_factor_over_relaxation_time_1e10_W_per_m_K2_s": {"300 K": 16, "600 K": 26, "900 K": 32}, "doping_at_that_power_factor_per_cm3": {"300 K": 4e+20, "600 K": 6e+20, "900 K": 8e+20}, "seebeck_coefficient_at_that_power_factor_microvolt_per_K": {"300 K": 166, "600 K": 181, "900 K": 187}, "gap_of_these_bands_eV": 1.5}, "ground_state": {"method": "r²SCAN+rVV10", "program": "dft", "energy_above_hull_meV_per_atom": 14, "magnetic_order": "none"}, "notes_on_the_results": {"notes": ["The bands are r²SCAN's, corrected by a fit to HSE06's own levels at 40 k-points. Near the edges the fit misses a point that is left out of it by about 5 meV, on average.", "The bands have a gap of 1.50 eV, against a gap of 1.10 eV in r²SCAN with spin–orbit coupling.", "Within 0.3 eV of their top, the valence bands have maxima at a point near k = (0.04, 0.01, 0.49) (2 valleys), at Γ (one valley, 0.13 eV lower) and at the zone-boundary point k = (0, 1, 0) (one valley, in one spin–orbit branch, 0.15 eV lower). Here k is in the reciprocal axes of the conventional cell. Valleys with a barrier of under 15 meV between them count as one. Where the coupling parts the spins, a valley that is named for a point may lie beside it. Where two bands cross, the interpolation can make the crossing look like a valley.", "The sums count the calculated bands' states within 1.2 eV of the band edges, with BoltzTraP2's limit on the Fermi function's argument (fd._FD_XMAX) set to 60. For the second set, our script finds the mean squared velocity at each energy in bins of 0.005 meV, on up to eight randomly shifted k-meshes.", "BoltzTraP2 interpolated the bands from 910 k-points that symmetry leaves distinct, and misses further points near the edges by about 1 meV. The crystal's lattice planes lie up to 8.6 Å apart, so each k-point near a band edge was put on a line of 16 across the zone, at right angles to those planes. As a check, the sums were repeated with lines of half as many, and with a Fourier series that is smoother from one line to the next, each time with other random shifts. That changes the given tables of Seebeck coefficients and conductivities by 3% or less, with a coefficient's size taken as at least 86 μV/K and at most 500.", "At 900 K and light doping, the undoped crystal's own electrons and holes shrink the second set's values. Those values then hang on the gap.", "The undoped values hang on the gap, and the coefficient above all on the assumption that electrons and holes have the same relaxation time. At 900 K they hold only for a perfect crystal, since a real one's defects can outnumber so few carriers. At 300 and 600 K so few carriers cross the gap that they aren't given.", "The remaining notes are on the crystal's structure and ground state.", "At its size, the gap in r²SCAN+rVV10 is typically 20 to 40% too narrow, by our tests, and can be under half the real one."]}, "run_times": {"this_property": ["r²SCAN single point, 2 runs (14 atoms): 10 s (24 k-points) and 30 s (160 k-points) on 4 vCPUs (AMD EPYC).", "r²SCAN single point with band energies (14 atoms, 24 k-points, bands at 45 k-points): 11 s on 16 vCPUs (AMD EPYC).", "r²SCAN single point with band energies (14 atoms, 24 k-points, bands at 11 k-points): 19 s on 4 vCPUs (AMD EPYC).", "r²SCAN+SOC single point with band energies, 7 runs (14 atoms, 24 k-points): from 13 s (bands at 4 k-points) to 88 s (bands at 95 k-points) on 16 vCPUs (Intel Xeon), summing to 5.5 min.", "Gaussian-process model of a hybrid's correction to the bands, 3 runs: 3 to 4 s each on 4 vCPUs (Intel Xeon), summing to 10 s.", "HSE06+SOC single point with band energies, 2 runs (14 atoms, 12 k-points, light settings): 3.7 min (bands at 19 k-points) and 5.3 min (bands at 15 k-points) on 16 vCPUs (Intel Xeon).", "r²SCAN+SOC single point with band energies, 5 runs (14 atoms, 24 k-points): from 78 s (bands at 119 k-points) to 1.8 min (bands at 120 k-points) on 16 vCPUs (Intel Xeon), summing to 8.0 min.", "BoltzTraP2, band interpolation and Boltzmann transport, 3 runs (14 atoms, 20 bands): from 24 s (910 irreducible k-points) to 25 s (707 irreducible k-points) on 4 vCPUs (AMD EPYC), summing to 73 s.", "BoltzTraP2, band interpolation and search for valleys (14 atoms, 20 bands, 318 irreducible k-points): 6 s on 4 vCPUs (AMD EPYC).", "Together these used 6.2 vCPU-hours."]}}